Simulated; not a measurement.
{"formula": "Ni3Co3Se8", "space_group": "R-3m", "property": "magnetic ground state among collinear orders", "method": {"name": "r²SCAN", "program": "dft", "known_error": "On metals of V to Ni other than oxides and halides in our tests, it told rightly whether a magnet has a net moment or is an antiferromagnet in 82 of 96, made strong magnets' net moments 14% too large on average, and gave moments to 13 of 22 that have no magnetic order. Its competing phases and elements may have used any of our builds. Put on one zero, their energies agreed within 0.13 meV per atom in nine of ten, but about one magnetic run in fifty ended in another state."}, "values": {"magnetic_order": "none", "kind_of_order_is_decided_in_this_method": true, "net_moment_μB_per_formula_unit": 0.0}, "structure": {"cell": {"a": 6.944, "c": 17.152}, "sites": [["Ni", "3a", 0, 0, 0], ["Ni", "6c", 0, 0, 0.3744], ["Co", "9d", 0.5, 0, 0.5], ["Se", "6c", 0, 0, 0.2406], ["Se", "18h", 0.1556, 0.8444, 0.0876]], "relaxed_in": "r²SCAN", "starting_structure": "a calculated one from the Alexandria database"}, "ground_state": {"method": "r²SCAN", "program": "dft", "energy_above_hull_meV_per_atom": 0}, "notes_on_the_results": {"notes": ["No lower state came from starting with parallel or opposed spins."]}}